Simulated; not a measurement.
{"formula": "Mg3Ir4Ga4", "space_group": "Immm", "property": "plasma frequency and Fermi velocity", "method": {"name": "r²SCAN", "program": "The DFT code and BoltzTraP2 26.3.1", "known_error": "In our tests on 28 metals, its plasma frequencies missed the measured ones by 13% in the median and were mostly too high, most of all in the magnets Fe and FeSn, at 1.7 and 2.6 times the measured."}, "notes": ["BoltzTraP2 interpolated the bands from 608 irreducible k-points. The sums over the Fermi surface are at 300 K, without spin–orbit coupling. The plasma frequency is Drude's, unscreened. All electrons are taken to have one mean free path λ, which isn't calculated. Correlations that make electrons heavier are left out."], "structure": {"cell": {"a": 3.019, "b": 7.965, "c": 14.62}, "sites": [["Mg", "2a", 0, 0, 0], ["Mg", "4j", 0.5, 0, 0.4019], ["Ir", "4h", 0, 0.2182, 0.5], ["Ir", "4i", 0, 0, 0.2483], ["Ga", "8l", 0, 0.3003, 0.3375]], "relaxed_in": "r²SCAN", "starting_structure": "a calculated one from the Alexandria database"}, "values": {"plasma_frequency_eV": 4.04, "rms_fermi_velocity_1e5_m_per_s": 5.53, "resistivity_times_mean_free_path_1e-16_ohm_m2": 17.5, "lowest_plasma_frequency_eV": 3.57, "highest_plasma_frequency_eV": 4.28, "resistivity_times_mean_free_path_along_best_axis_1e-16_ohm_m2": 15.6, "resistivity_times_mean_free_path_along_worst_axis_1e-16_ohm_m2": 21.4}, "ground_state": {"method": "r²SCAN", "program": "dft", "energy_above_hull_meV_per_atom": 86, "magnetic_order": "none"}, "notes_on_the_results": {"notes": ["The plasma frequency is 4.28 eV along b, 4.24 along a and 3.57 along c, with a root mean square of 4.04. On their own k-mesh, these sums have 0.33 states per eV and atom at the Fermi level.", "The resistivity times λ is 15.6 × 10⁻¹⁶ Ω m² along a, 16.4 along b and 21.4 along c, with a harmonic mean of 17.5."]}, "run_times": {"this_property": ["r²SCAN single point with band energies, 5 runs (11 atoms, 320 k-points): from 8 s (bands at 215 k-points) to 19 s (bands at 320 k-points) on 16 vCPUs (AMD EPYC), summing to 68 s.", "BoltzTraP2, band interpolation and Boltzmann transport, 3 runs (11 atoms, 7 bands): from 3 s (96 irreducible k-points) to 5 s (608 irreducible k-points) on 4 vCPUs (AMD EPYC), summing to 12 s.", "Together these used 19 vCPU-minutes."]}}